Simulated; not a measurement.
{"formula": "Hf2ZrRu5B2", "space_group": "P4/mbm", "property": "optical response and colour of a metal", "method": {"name": "r²SCAN", "program": "dft", "known_error": "In our tests on 21 metals, its reflectance near 633 nm missed the measured one by 4 percentage points in the median, but by 19 to 28 in copper, TiN and AuAl₂, and in an earlier test by 38 in VN."}, "notes": ["The spectrum is that of independent particles, without local fields or spin–orbit coupling. The free electrons' damping isn't calculated, but taken as 0.1 eV. The transitions between bands are smeared by 0.1 eV, and their lifetimes, which would smooth peaks and dips, are left out.", "A reflectance is a flat surface's at normal incidence, and the colour is that of its mirror reflection in daylight. They and ε are means over polarisations. The film is free-standing and has that mean ε, and the sunlight is AM1.5G. The sphere is far smaller than the wavelength, and a value for a range is a mean over photon energy.", "The lowest plasmon is taken as the first energy at which ε₁ rises through zero with an ε₂ under 2, or under 5 if that zero is sharp. The strongest peak of energy loss can lie far higher. Over 8 eV ε₁ often grazes zero, so the plasmon can be many eV wide, and another zero could have counted. Its energy hasn't been tested against measurement."], "structure": {"cell": {"a": 9.465, "c": 3.116}, "sites": [["Hf", "4g", 0.1752, 0.6752, 0], ["Zr", "2a", 0, 0, 0], ["Ru", "2c", 0, 0.5, 0.5], ["Ru", "8j", 0.0726, 0.2209, 0.5], ["B", "4g", 0.3784, 0.8784, 0]], "relaxed_in": "r²SCAN", "starting_structure": "a calculated one from the Alexandria database"}, "values": {"unscreened_plasma_energy_of_free_electrons_eV": 3.45, "least_unscreened_plasma_energy_over_polarisations_eV": 3.12, "polarisation_of_plasmon_and_onset": "along c", "lowest_plasmon_eV": 14.8, "interband_onset_eV": null, "reflectance_percent": {"450 nm": 55, "550 nm": 51, "633 nm": 48, "650 nm": 48}, "permittivity_at_633_nm": {"ε1": 17, "ε2": 19}, "interband_ε2": {"0.5 eV": 55, "0.75 eV": 36, "1 eV": 21, "1.25 eV": 15, "1.5 eV": 14, "2 eV": 20, "3 eV": 25, "5 eV": 15}, "colour_CIELAB": {"L*": 77, "a*": 0, "b*": -4, "C*": 4}, "sunlight_absorbed_by_an_opaque_piece_percent": 48, "daylight_through_a_10_nm_film_percent": 19, "width_of_hyperbolic_range_eV": 0.0, "absorption_of_a_small_sphere_in_water_um2_per_um3": {"400 to 700 nm": 7.2, "700 to 1350 nm": 5.5}, "mean_interband_ε2_from_800_to_2500_nm": 26}, "ground_state": {"method": "r²SCAN", "program": "dft", "energy_above_hull_meV_per_atom": 24, "magnetic_order": "none"}, "notes_on_the_results": {"notes": ["The free electrons' plasma energy is 3.45 eV (3.1 across c and 4.0 along c). The plasmon is given for light polarised along c, where the crystal conducts best. That polarisation's ε₁ first rises through zero at 0.89 eV, but with an ε₂ of 12 that is too damped to count as a plasmon. The lowest zero that is sharp, or has little loss, is the plasmon at 14.80 eV.", "Up to 8 eV, the mean ε₂ of the transitions between bands has a local peak of 27 at 2.8 eV. For light polarised along c, the ε₂ of the transitions between bands is already over 1 at 0.3 eV, the lowest energy that is looked at, so no onset is given. A clear window, in which it stays under 1 just above the plasmon, is looked for only where the plasmon lies under 5 eV.", "At 633 nm, by axis, ε is 18 + 12i across c and 15 + 32i along c. Depending on the polarisation, it reflects 44% across c and 57% along c, a contrast of 13 points.", "Between 0.5 and 5 eV, a small sphere of it in water absorbs with its most prominent peak at 1.40 eV, where its cross-section for each volume is 8.9 μm² per μm³ and ε is 0.80 + 10i for the polarisation that absorbs most. By 5 eV that cross-section has risen further, to 35. The sphere's plasmon needs ε₁ near −3.5 and a small ε₂.", "From 4.43 eV to 5.31 eV, ε₁ is negative for one polarisation and positive for another, and that is the widest of several such stretches. But to count as hyperbolic it has to be larger in size than ε₂ in both, and no such range is 0.05 eV wide. Within that stretch it comes nearest at 5.16 eV, where ε is −1.7 + 14i across c and 1.7 + 15i along c."]}, "run_times": {"this_property": ["r²SCAN single point with independent-particle optics (20 atoms, 224 k-points, 112-point k-mesh for the optics, 319 bands, k·p interpolation between the k-points): 6.3 min on 4 vCPUs (Intel Xeon)."]}}